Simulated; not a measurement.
{"material": "amorphous SiO₂/largely crystalline HfO₂ with an oxide layer of 50% Ce and 50% Mg", "family": "dipole layers between amorphous silica and largely crystalline hafnia", "design": {"dopant": "Ce", "codopant": "Mg", "share": 50}, "added_cations_1e14_per_cm2": {"Ce": 3.63, "Mg": 3.63}, "method": "Learned potentials made this structure. NEP89 quenched the two films, and PET-MAD relaxed them, and then, with every mass set to 25 u, melted the middle of the stack at 5000 K, held it at 3200 K for 4.5 ps, cooled it to 1400 K in 9 ps and then to 100 K, and relaxed it. r²SCAN at 500 eV (PAW, Γ point, dipole correction) then relaxed it for up to 12 steps, towards 0.12 eV/Å. Atoms tagged 0 stayed where the potentials put them, and those tagged 2 moved as one body. The undoped stacks' and crystalline oxides' values were calculated beforehand in the DFT code, with the same PAW files. A threshold shift is the vacuum step of a blank, which is the same stack with a layer of HfO₂, less this stack's.", "check_against_measurements": "This method missed its check: for six elements, differences between mean shifts were 0.32 V off, where 0.25 was allowed and predicting no change gives 0.44. That supports a large change's direction, and not its size. The other quantities are unchecked. No measured shift was compared for Ce.", "limits": "There is no silicon channel, gate metal or fixed charge, and the layer was put at the interface by hand. The potentials have no explicit long-range electrostatics. PET-MAD's energies favour large dipoles more than r²SCAN's do, so it probably exaggerates differences between layers. The slab's free faces can set its gap. The melt's height is fixed by an assumed volume for each oxide, which the added thickness mostly repeats.", "note": "This is one small glass. Its step scatters from glass to glass by 0.6 to 1.2 V, depending on the layer, so only the mean of many is a prediction. A state's shares are as the DFT code divides it among the atoms, and another division would give other shares.", "zero_of_the_shifts": "The blank only adds HfO₂ to HfO₂, which should shift nothing, yet its vacuum step lies 0.26 ± 0.05 V from that of the stack with no layer, for an unknown cause. So the zero of these shifts is unsure by about that much, and those from the blank were mostly more negative than the measured ones.", "threshold_shift_of_all_cells_V": {"mean": -0.422, "standard_error": 0.064, "cells": 125, "mean_from_the_stack_with_no_layer": -0.147}, "r2SCAN": {"vacuum_step_hafnia_less_silica_eV": -1.618, "slab_gap_eV": 0.917, "highest_filled_state_shares": {"Si": 0.03, "O": 0.95, "Hf": 0.0, "Ce": 0.0, "Mg": 0.02}, "lowest_empty_state_shares": {"Si": 0.0, "O": 0.03, "Hf": 0.0, "Ce": 0.96, "Mg": 0.0}, "threshold_shift_V": 0.213, "largest_force_left_eV_per_angstrom": 0.101, "dopants": {"Ce": {"effective_coordination_number": 5.0, "oxygen_bond_angstrom": 2.221, "share_of_its_oxygens_on_Si": 0.45, "share_of_its_oxygens_on_Hf": 0.6}, "Mg": {"effective_coordination_number": 4.01, "oxygen_bond_angstrom": 1.998, "share_of_its_oxygens_on_Si": 0.65, "share_of_its_oxygens_on_Hf": 0.59}}, "Si_O_Si_bridges": 38, "oxygens_on_one_Si": 20, "O_O_bonds": 0}, "structure_from_the_learned_potentials": {"cell_angstrom": [10.5, 10.5, 29.0], "elements": "Si O Si O O Si Si O Si O O O O Si O Si O O O O Si O Si O O Si Si Si O O O O Si O O Si O O O Si O O O Si O Si O O O O O O O Si Si O O O O O O O Si Si Si O Si O O Si O O O Hf O O O Hf Hf O Hf O O O O O O O O O O Hf O O O Hf O O O Hf O O O O O Hf O O O Hf O Hf O Hf Hf O Hf O O O O O Hf Hf O Hf Hf O O O Hf O Hf Hf O O Hf O O O Hf O Hf Hf Ce O Mg Ce O O Ce Mg O O Mg Mg O O O O O Ce O O", "tags": "00001100011011111111101000011110101011010100110101001100111000000000110012211121221212212221111111212211222122122122121112221111221221122122211111111111111111111111", "positions_angstrom": [[4.75, 7.036, 8.739], [2.42, 5.132, 5.993], [0.911, 1.338, 6.258], [9.968, 1.146, 5.489], [7.644, 8.599, 10.786], [7.202, 5.548, 9.387], [4.015, 5.354, 6.371], [6.361, 6.863, 8.949], [9.177, 10.267, 5.922], [10.012, 7.866, 9.606], [4.374, 0.841, 9.139], [8.077, 5.046, 8.092], [0.511, 2.246, 12.055], [3.279, 8.239, 14.863], [6.114, 4.542, 10.069], [8.884, 7.531, 10.719], [3.435, 4.457, 10.187], [9.523, 7.772, 12.159], [4.874, 2.54, 11.353], [2.077, 8.803, 9.598], [2.004, 4.764, 9.483], [4.184, 5.686, 7.98], [3.033, 8.202, 10.927], [8.884, 2.545, 8.204], [4.571, 6.675, 5.583], [6.017, 2.934, 6.346], [1.333, 4.062, 6.587], [6.414, 1.854, 11.517], [1.161, 10.309, 11.82], [7.547, 7.705, 14.259], [3.714, 9.633, 11.296], [9.097, 10.41, 7.562], [0.875, 3.816, 12.144], [2.568, 8.235, 5.602], [6.25, 2.969, 17.683], [8.727, 3.839, 7.231], [9.093, 0.396, 12.39], [6.857, 1.302, 10.018], [7.56, 3.459, 6.141], [9.74, 4.887, 14.334], [10.188, 4.301, 6.593], [8.127, 4.888, 14.613], [1.618, 2.688, 5.752], [0.97, 7.788, 8.955], [1.644, 6.312, 9.096], [10.426, 0.817, 11.577], [4.386, 8.223, 7.679], [7.333, 2.937, 12.198], [6.209, 0.022, 7.598], [9.974, 0.826, 9.989], [0.701, 8.116, 7.42], [10.209, 9.089, 5.402], [2.14, 7.47, 11.974], [4.801, 4.155, 10.989], [6.171, 10.5, 5.968], [0.667, 1.459, 7.858], [8.279, 6.03, 10.498], [4.934, 4.888, 12.444], [4.137, 7.267, 10.194], [5.818, 1.536, 5.506], [7.659, 10.104, 5.392], [1.819, 3.884, 8.108], [4.148, 8.184, 6.056], [5.887, 1.155, 8.708], [1.2, 8.951, 6.116], [4.926, 4.071, 5.953], [9.696, 1.158, 8.448], [5.078, 9.391, 5.467], [2.228, 4.026, 13.031], [9.039, 7.639, 14.825], [1.77, 10.483, 6.128], [5.759, 2.565, 7.917], [4.614, 7.536, 18.812], [4.272, 2.56, 23.184], [0.272, 9.564, 21.595], [1.833, 6.082, 17.979], [6.68, 4.251, 20.024], [5.503, 9.518, 19.28], [6.938, 7.81, 22.081], [9.705, 7.655, 19.247], [4.274, 6.059, 23.183], [3.129, 0.811, 23.606], [9.758, 9.0, 14.253], [5.571, 7.809, 23.553], [1.112, 2.862, 17.725], [0.274, 6.062, 21.595], [5.522, 9.563, 21.597], [5.335, 0.226, 17.475], [0.319, 4.31, 23.55], [8.048, 2.56, 21.792], [8.05, 6.061, 21.79], [2.688, 4.152, 17.916], [6.845, 7.738, 19.933], [9.214, 0.358, 16.162], [5.607, 4.325, 14.931], [5.757, 5.982, 19.477], [7.291, 9.38, 18.101], [1.108, 0.899, 19.948], [8.378, 4.311, 23.603], [0.387, 5.987, 19.505], [5.519, 2.562, 21.597], [3.13, 7.812, 23.605], [10.116, 6.444, 14.608], [1.671, 7.811, 19.991], [0.269, 2.56, 21.593], [9.523, 2.56, 23.18], [3.127, 4.311, 23.608], [4.368, 9.015, 13.949], [5.569, 4.31, 23.553], [9.526, 9.56, 23.184], [6.358, 0.906, 19.817], [9.523, 6.06, 23.18], [0.322, 0.812, 23.552], [6.982, 4.3, 16.308], [1.687, 4.311, 22.079], [2.8, 9.562, 21.793], [10.213, 2.237, 16.373], [5.522, 6.06, 21.596], [6.08, 0.553, 12.494], [3.366, 6.642, 14.668], [9.662, 4.552, 19.119], [8.38, 0.813, 23.608], [4.274, 9.561, 23.182], [6.937, 0.811, 22.082], [1.193, 0.924, 15.824], [2.733, 7.977, 18.244], [8.138, 7.628, 18.137], [9.187, 7.931, 16.447], [2.797, 2.562, 21.794], [2.801, 6.06, 21.793], [5.352, 2.756, 19.459], [5.57, 0.812, 23.555], [1.686, 0.81, 22.078], [3.663, 4.78, 14.238], [1.597, 4.247, 19.956], [8.049, 9.561, 21.799], [1.688, 7.811, 22.079], [3.528, 9.807, 18.971], [8.38, 7.808, 23.607], [0.321, 7.812, 23.551], [6.936, 4.311, 22.079], [3.627, 2.314, 18.507], [0.309, 9.649, 15.897], [0.15, 2.663, 19.519], [3.269, 0.634, 17.075], [3.88, 1.12, 14.982], [6.763, 4.425, 13.224], [7.443, 1.003, 17.376], [10.104, 4.577, 12.802], [0.935, 4.319, 10.601], [7.715, 9.366, 12.732], [2.827, 0.149, 9.801], [1.122, 9.249, 17.689], [3.144, 4.104, 16.046], [0.516, 9.503, 19.617], [0.737, 8.525, 12.804], [3.468, 8.641, 16.439], [1.794, 8.885, 14.544], [8.183, 2.73, 16.077], [0.017, 3.866, 15.295], [4.328, 4.679, 19.024], [3.832, 0.393, 13.114], [9.298, 1.799, 18.323], [6.989, 5.948, 17.704]]}, "structure_after_r2SCAN": {"cell_angstrom": [10.5, 10.5, 29.0], "elements": "Si O Si O O Si Si O Si O O O O Si O Si O O O O Si O Si O O Si Si Si O O O O Si O O Si O O O Si O O O Si O Si O O O O O O O Si Si O O O O O O O Si Si Si O Si O O Si O O O Hf O O O Hf Hf O Hf O O O O O O O O O O Hf O O O Hf O O O Hf O O O O O Hf O O O Hf O Hf O Hf Hf O Hf O O O O O Hf Hf O Hf Hf O O O Hf O Hf Hf O O Hf O O O Hf O Hf Hf Ce O Mg Ce O O Ce Mg O O Mg Mg O O O O O Ce O O", "tags": "00001100011011111111101000011110101011010100110101001100111000000000110012211121221212212221111111212211222122122122121112221111221221122122211111111111111111111111", "positions_angstrom": [[4.75, 7.036, 8.739], [2.42, 5.132, 5.993], [0.911, 1.338, 6.258], [9.968, 1.146, 5.489], [7.649, 8.628, 10.739], [7.207, 5.553, 9.381], [4.015, 5.354, 6.371], [6.361, 6.863, 8.949], [9.177, 10.267, 5.922], [10.017, 7.866, 9.604], [4.387, 0.848, 9.178], [8.077, 5.046, 8.092], [0.501, 2.304, 12.097], [3.29, 8.35, 14.841], [6.12, 4.549, 10.069], [8.877, 7.551, 10.702], [3.434, 4.481, 10.182], [9.511, 7.814, 12.142], [4.862, 2.576, 11.353], [2.073, 8.81, 9.595], [2.006, 4.773, 9.469], [4.184, 5.686, 7.98], [3.031, 8.214, 10.918], [8.884, 2.545, 8.204], [4.571, 6.675, 5.583], [6.017, 2.934, 6.346], [1.333, 4.062, 6.587], [6.398, 1.892, 11.503], [1.179, 10.38, 11.792], [7.549, 7.805, 14.266], [3.715, 9.643, 11.286], [9.097, 10.41, 7.562], [0.876, 3.874, 12.141], [2.568, 8.235, 5.602], [6.266, 3.139, 17.643], [8.727, 3.839, 7.231], [9.096, 0.456, 12.37], [6.86, 1.33, 10.022], [7.56, 3.459, 6.141], [9.749, 5.014, 14.3], [10.188, 4.301, 6.593], [8.136, 5.008, 14.57], [1.618, 2.688, 5.752], [0.97, 7.788, 8.955], [1.652, 6.32, 9.093], [10.432, 0.883, 11.57], [4.386, 8.223, 7.679], [7.303, 2.953, 12.235], [6.209, 0.022, 7.598], [9.98, 0.86, 9.992], [0.701, 8.116, 7.42], [10.209, 9.089, 5.402], [2.126, 7.517, 11.978], [4.799, 4.19, 10.978], [6.171, 10.5, 5.968], [0.667, 1.459, 7.858], [8.272, 6.051, 10.504], [4.934, 4.941, 12.426], [4.133, 7.272, 10.196], [5.818, 1.536, 5.506], [7.659, 10.104, 5.392], [1.819, 3.884, 8.108], [4.148, 8.184, 6.056], [5.887, 1.155, 8.708], [1.2, 8.951, 6.116], [4.926, 4.071, 5.953], [9.696, 1.158, 8.448], [5.078, 9.391, 5.467], [2.228, 4.098, 13.022], [9.047, 7.76, 14.815], [1.77, 10.483, 6.128], [5.759, 2.565, 7.917], [4.608, 7.719, 18.787], [4.247, 2.757, 23.139], [0.247, 9.761, 21.551], [1.843, 6.265, 17.942], [6.674, 4.44, 19.983], [5.499, 9.708, 19.233], [6.913, 8.007, 22.037], [9.688, 7.838, 19.212], [4.25, 6.256, 23.138], [3.104, 1.008, 23.561], [9.759, 9.111, 14.217], [5.546, 8.006, 23.509], [1.13, 3.013, 17.684], [0.249, 6.259, 21.551], [5.497, 9.76, 21.553], [5.335, 0.417, 17.428], [0.294, 4.507, 23.506], [8.023, 2.757, 21.748], [8.025, 6.258, 21.746], [2.682, 4.332, 17.887], [6.844, 7.924, 19.888], [9.222, 0.5, 16.125], [5.606, 4.444, 14.923], [5.754, 6.166, 19.43], [7.276, 9.551, 18.039], [1.112, 1.086, 19.894], [8.353, 4.508, 23.559], [0.382, 6.176, 19.453], [5.494, 2.759, 21.552], [3.105, 8.008, 23.56], [10.13, 6.567, 14.593], [1.664, 8.01, 19.946], [0.244, 2.756, 21.548], [9.499, 2.756, 23.136], [3.103, 4.508, 23.564], [4.392, 9.11, 13.927], [5.545, 4.506, 23.508], [9.501, 9.756, 23.139], [6.36, 1.095, 19.77], [9.498, 6.256, 23.136], [0.297, 1.008, 23.508], [6.994, 4.47, 16.28], [1.662, 4.508, 22.035], [2.775, 9.758, 21.749], [10.226, 2.379, 16.345], [5.497, 6.257, 21.551], [6.054, 0.586, 12.469], [3.374, 6.75, 14.651], [9.672, 4.742, 19.028], [8.355, 1.009, 23.563], [4.249, 9.758, 23.138], [6.912, 1.008, 22.038], [1.204, 1.072, 15.768], [2.737, 8.15, 18.21], [8.126, 7.804, 18.106], [9.205, 8.07, 16.428], [2.772, 2.758, 21.75], [2.776, 6.256, 21.749], [5.354, 2.945, 19.414], [5.545, 1.009, 23.51], [1.662, 1.007, 22.034], [3.661, 4.885, 14.215], [1.588, 4.434, 19.911], [8.024, 9.758, 21.755], [1.664, 8.008, 22.035], [3.534, 9.992, 18.908], [8.355, 8.005, 23.563], [0.296, 8.009, 23.507], [6.911, 4.508, 22.035], [3.634, 2.494, 18.467], [0.323, 9.796, 15.842], [0.154, 2.842, 19.473], [3.277, 0.83, 17.02], [3.892, 1.242, 14.941], [6.762, 4.484, 13.21], [7.448, 1.172, 17.324], [10.116, 4.678, 12.773], [0.939, 4.326, 10.588], [7.705, 9.42, 12.679], [2.817, 0.154, 9.789], [1.131, 9.427, 17.633], [3.148, 4.224, 16.022], [0.516, 9.694, 19.567], [0.727, 8.597, 12.775], [3.489, 8.772, 16.404], [1.82, 9.016, 14.504], [8.195, 2.883, 16.05], [0.025, 4.011, 15.276], [4.332, 4.864, 18.97], [3.816, 0.449, 13.066], [9.305, 1.957, 18.289], [6.986, 6.118, 17.658]]}, "run_times": ["melt and quench of 2 cells with the learned potential PET-MAD, 64 runs (164 atoms): 2,116 to 5,305 s each on 4 vCPUs (AMD EPYC, Intel Xeon).", "r²SCAN relaxation, 128 runs (164 atoms): 418 to 20,547 s each on 16 vCPUs (AMD EPYC, Intel Xeon).", "HSE06 single point, 4 runs (164 atoms): 503 to 865 s each on 16 vCPUs (AMD EPYC, Intel Xeon)."]}